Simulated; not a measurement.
{"formula": "TiNb(PO4)3", "space_group": "R3c", "property": "second-order optical susceptibility", "method": {"name": "r²SCAN perturbation theory to third order, for the electrons at low frequency with the ions held", "program": "The DFT code, with our own scripts for the figures over directions", "known_error": "In our tests on 17 crystals with gaps over 1.5 eV in r²SCAN, a main entry was typically 15% from the one measured with infrared light and at worst 3 times it, in NaNO₂, and small entries were far rougher."}, "notes": ["The response has local fields but no excitons, and keeps r²SCAN's own gap, which is about 3.4 eV on its k-mesh, though a mesh can miss the band edges.", "d is half of χ⁽²⁾, in Voigt's notation with x along a and z along c. Symmetry, and Kleinman's at low frequency, gives the entries that aren't listed, and all change sign in the inverted crystal.", "A powder's d is Kurtz and Perry's root mean square over orientations, which ignores phase matching. The largest d is a size, without its sign.", "Miller's ratio is the powder's d over the cube of the mean linear susceptibility.", "The remaining notes are on the crystal's structure and ground state.", "In a wide-gap oxide of Ti, V, Nb, Ta, Mo or W, the gap in r²SCAN is typically 0 to 15% below the measured edge of absorption, by our tests."], "values": {"powder_d_pm_per_V": 0.34, "largest_d_with_pump_and_harmonic_polarised_alike_pm_per_V": 0.75, "light_polarised_for_that_d": "along c", "d_pm_per_V": {"d33": -0.75, "d22": 0.1, "d31": -0.03}, "refractive_indices_for_light_polarised": {"across c": 1.889, "along c": 1.84}, "miller_ratio_pm_per_V": 0.021}, "structure": {"cell": {"a": 8.625, "c": 22.028}, "sites": [["Ti", "6a", 0, 0, 0.0001], ["Nb", "6a", 0, 0, 0.2186], ["P", "18b", 0.0078, 0.2852, 0.1079], ["O", "18b", 0.0283, 0.2015, 0.7666], ["O", "18b", 0.0336, 0.1981, 0.0522], ["O", "18b", 0.1647, 0.4705, 0.8313], ["O", "18b", 0.1697, 0.4694, 0.1175]], "relaxed_in": "r²SCAN", "starting_structure": "a calculated one from the Materials Project"}, "ground_state": {"method": "r²SCAN", "program": "dft", "energy_above_hull_meV_per_atom": 0, "magnetic_order": "none"}, "run_times": {"this_property": ["r²SCAN DFPT Raman tensors and χ⁽²⁾ with their ground state (34 atoms, 2×2×2 k-mesh, further k-points of its own for the field's response): 4.0 min on 16 vCPUs (Intel Xeon)."]}}